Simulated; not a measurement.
{"formula": "Na2MnP2O7", "space_group": "P1", "property": "band gap and magnetic moments under pressure", "method": {"name": "r²SCAN+U (U = 1.7 eV on Mn), from cells of slightly less and more volume with the shape and atoms relaxed, at 0 K", "program": "dft", "known_error": "In our tests of r²SCAN on nine mostly stiff crystals without moments, the gap's dE/d ln V was on average 1.0 eV from the measured one and its dE/dP 7 meV per GPa, though a soft crystal's error per GPa can be many times that, and those tests say nothing of a magnet's slopes."}, "notes": ["The remaining notes are on the crystal's structure and ground state.", "In our tests on oxides of divalent Mn or Ni, the gap in r²SCAN with a U was mostly too narrow, by up to 1.8 eV.", "r²SCAN+U can choose the wrong magnetic order, or give one to a crystal that really has none."], "caution": "Some of these results are doubtful; see the notes after them.", "values": {"gap_slope_with_pressure_meV_per_GPa": null, "gap_slope_with_log_volume_eV": null, "least_direct_gap_slope_with_log_volume_eV": null, "log_moment_slope_with_log_volume": null, "hydrostatic_bulk_modulus_GPa": null}, "structure": {"cell": {"a": 6.662, "b": 9.561, "c": 11.008, "alpha": 64.92, "beta": 86.01, "gamma": 73.06}, "sites": [["Na", "1a", 0, 0, 0], ["Na", "1a", -0.0437, 0.6092, 0.3264], ["Na", "1a", 0.2207, 0.3972, 0.6029], ["Na", "1a", 0.336, 0.6526, 0.833], ["Na", "1a", 0.4415, 0.987, 0.9078], ["Na", "1a", 0.5581, 0.6917, 0.482], ["Na", "1a", 0.6293, 0.3131, 0.4396], ["Na", "1a", 0.7457, 0.357, 0.0553], ["Mn", "1a", 0.242, 1.001, 0.2289], ["Mn", "1a", 0.3131, 0.3926, 0.1841], ["Mn", "1a", 0.8636, 0.6016, 0.7505], ["Mn", "1a", 0.9451, 0.996, 0.7039], ["P", "1a", 0.0168, 0.7961, 0.5051], ["P", "1a", 0.1692, 0.1989, 0.4287], ["P", "1a", 0.2983, 0.3055, 0.9202], ["P", "1a", 0.4659, 0.944, 0.6553], ["P", "1a", 0.5132, 0.6813, 0.1667], ["P", "1a", 0.6702, 0.3147, 0.7591], ["P", "1a", 0.7175, 0.0455, 0.2805], ["P", "1a", 0.8936, 0.6828, 0.0121], ["O", "1a", 0.0396, 0.7892, 0.6456], ["O", "1a", 0.031, 0.5759, 0.1403], ["O", "1a", 0.1531, 0.2019, 0.2895], ["O", "1a", 0.1616, 0.4286, 0.7945], ["O", "1a", 0.2063, 0.8123, 0.4226], ["O", "1a", 0.2158, 0.1644, 0.0062], ["O", "1a", 0.2346, 0.3465, 0.4142], ["O", "1a", 0.2874, 0.9444, 0.7507], ["O", "1a", 0.3201, 0.8257, 0.1395], ["O", "1a", 0.3639, 0.0425, 0.5043], ["O", "1a", 0.3645, 0.3859, -0.0032], ["O", "1a", 0.4829, 0.5636, 0.1159], ["O", "1a", 0.5104, 0.2219, 0.8634], ["O", "1a", 0.5639, 0.3996, 0.6193], ["O", "1a", 0.5688, 0.7747, 0.6653], ["O", "1a", 0.57, 0.9535, 0.2755], ["O", "1a", 0.6139, 0.0279, 0.675], ["O", "1a", 0.6113, 0.2164, 0.266], ["O", "1a", 0.6164, 0.6002, 0.3071], ["O", "1a", 0.6767, 0.7697, 0.0613], ["O", "1a", 0.6968, 0.4298, 0.8145], ["O", "1a", 0.826, 0.9551, 0.4318], ["O", "1a", 0.8422, 0.5877, 0.9444], ["O", "1a", 0.868, 0.1771, 0.7803], ["O", "1a", 0.895, 0.0427, 0.185], ["O", "1a", 0.9463, 0.6502, 0.5199], ["O", "1a", 0.9738, 0.8208, 0.9159], ["O", "1a", 0.979, 0.1798, 0.5096]], "relaxed_in": "r²SCAN+U (U = 1.7 eV on Mn)", "starting_structure": "a calculated one from the Materials Project"}, "ground_state": {"method": "r²SCAN+U", "program": "dft", "energy_above_hull_meV_per_atom": 2, "band_gap_eV": 3.76, "magnetic_order": "ferrimagnetic"}, "notes_on_the_results": {"notes": ["Under pressure the structure rearranges, with atoms moving by up to 0.12 Å, so the numbers that follow may be far off, and don't count as results. With 2% less and more volume (steps of 0.02 in ln V), and the shape and atoms relaxed, in the same magnetic order, the pressure changes by +1.10 and −1.08 GPa, which is a bulk modulus of 54.4 GPa. Each 1% of volume changes a by 0.49%, b by 0.41% and c by 0.18%, and the angles too. The r²SCAN+U gap changes by −16 meV when squeezed and by +25 meV when stretched. Those make no single slope. The squeezed side alone gives a dE/d ln V of 0.82 eV and the stretched side 1.24, and neither counts as a result. The least direct gap changes by −18 meV when squeezed and by +28 meV when stretched. Those make no single slope. The squeezed side alone gives a dE/d ln V of 0.91 eV and the stretched side 1.38, and neither counts as a result. The integral of the spin density's size, which is 0.41 μB per atom, changes by −0.02% when squeezed and by +0.02% when stretched, so d ln m/d ln V is 0.01.", "Its elastic constants didn't settle whether the structure is mechanically stable, and these results are for it with its symmetry kept.", "The remaining notes are on the crystal's structure and ground state.", "The crystal's relaxation moved far from the starting structure.", "Its opposed Mn moments are equal, as in an antiferromagnet, and it counts as ferrimagnetic only because no symmetry relates their sites."]}, "run_times": {"this_property": ["r²SCAN+U relaxation in a fixed cell, 9 runs (48 atoms, 72 k-points, spin-polarised): from 3.7 min (6 steps) to 13 min (7 steps) on 16 vCPUs, summing to 80 min.", "r²SCAN+U single point with band energies, 3 runs (48 atoms, 72 k-points, spin-polarised): from 3.3 min (bands at 51 k-points) to 4.1 min (bands at 50 k-points) on 16 vCPUs (Intel Xeon), summing to 11 min.", "Together these used 24 vCPU-hours."]}}